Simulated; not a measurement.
{"series": "A free film of tetragonal (P4₂/nmc) Hf0.5Zr0.5O2 with (101) faces, 2 layers of cations thick, at its crystal's own lattice, with both faces ended alike", "what_changes": "the ending", "about": "These values are gathered from the members' own records, and the series may have further members that aren't given here. A pair of members is compared in the methods that have both. The methods disagree on it if two put it in opposite orders, each by more than any stated margin, and it's otherwise too close to tell if one is within that margin. Signs are counted likewise. A percentage is null where the mean size is within the margin. Agreement between methods doesn't show that they're right.", "quantities": [{"quantity": "the film's gap, in eV", "methods_and_checks": [{"for": ["bare"], "about": "Single points, in VASP unless another code is named, on r²SCAN+rVV10 structures that the learned potential PET-MAD searched, at 0 K with static nuclei. One-shot HSE06 is HSE06's energy and levels on r²SCAN+rVV10's orbitals, without self-consistency. The crystals' ionisation energies in HSE06, one-shot or self-consistent, against 9 from photoemission on oxides and GaN: 7% off on average (our mark is 10%), and 3 are too large in size; the changes between them are 71% off (mark 50%), and 24 of 27 go the right way. This missed our marks. A search with twice the effort, from another seed, found a lower form, by over 0.02 J/m², in 0 of 40 bare films that keep their phase. The largest gain was 0.00 J/m², or 0% of their mean surface energy. The records give the forms so found, but a film with no such start may have missed as much. One-shot gaps are wider than self-consistent ones by 10% in TiO2, 32% in CeO2, and within 5% of them in our other compounds that had both."}, {"for": ["4 × (H2O taken up) on each face"], "about": "Single points, in VASP unless another code is named, on r²SCAN+rVV10 structures that the learned potential PET-MAD searched, at 0 K with static nuclei. One-shot HSE06 is HSE06's energy and levels on r²SCAN+rVV10's orbitals, without self-consistency. The crystals' ionisation energies in HSE06, one-shot or self-consistent, against 9 from photoemission on oxides and GaN: 7% off on average (our mark is 10%), and 3 are too large in size; the changes between them are 71% off (mark 50%), and 24 of 27 go the right way. This missed our marks. A search with twice the effort, from another seed, found a lower form, by over 0.02 J/m², in 3 of 34 films with an ending or moved ions that keep their phase. The largest gain was 0.09 J/m², or 8% of their mean surface energy. The records give the forms so found, but a film with no such start may have missed as much. With hydrogen on the faces, the levels depend on which of several nearly tied arrangements is lowest. In 33 of our first 94 watered films with several forms, those within 0.1 eV of each other differed by over 0.5 eV in the vacuum's step, and by up to 1.9 eV, or 30% of an ionisation energy. One-shot gaps are wider than self-consistent ones by 10% in TiO2, 32% in CeO2, and within 5% of them in our other compounds that had both."}, {"for": ["4 × (O replaced by 2 F) on each face"], "about": "Single points, in VASP unless another code is named, on r²SCAN+rVV10 structures that the learned potential PET-MAD searched, at 0 K with static nuclei. One-shot HSE06 is HSE06's energy and levels on r²SCAN+rVV10's orbitals, without self-consistency. The crystals' ionisation energies in HSE06, one-shot or self-consistent, against 9 from photoemission on oxides and GaN: 7% off on average (our mark is 10%), and 3 are too large in size; the changes between them are 71% off (mark 50%), and 24 of 27 go the right way. This missed our marks. A search with twice the effort, from another seed, found a lower form, by over 0.02 J/m², in 3 of 34 films with an ending or moved ions that keep their phase. The largest gain was 0.09 J/m², or 8% of their mean surface energy. The records give the forms so found, but a film with no such start may have missed as much. One-shot gaps are wider than self-consistent ones by 10% in TiO2, 32% in CeO2, and within 5% of them in our other compounds that had both."}], "members": [{"member": "bare", "r²SCAN+rVV10": 4.48, "one-shot HSE06": 5.71, "HSE06": 5.59}, {"member": "4 × (H2O taken up) on each face", "note": "A film that we count as having left this phase is 0.03 J/m² lower in r²SCAN+rVV10.", "r²SCAN+rVV10": 4.97, "one-shot HSE06": 5.76, "HSE06": 5.7}, {"member": "4 × (O replaced by 2 F) on each face", "note": "It has left its phase, as it was cut.", "r²SCAN+rVV10": 5.38, "one-shot HSE06": 6.74, "HSE06": 6.64}], "agreement": {"margin": 0.05, "all methods": {"on_each_member's_sign": {"agree": 3, "disagree": 0}, "on_each_pair's_order": {"agree": 2, "disagree": 0, "too_close_to_tell": 1}}, "one-shot HSE06 against r²SCAN+rVV10": {"on_each_member's_sign": {"agree": 3, "disagree": 0}, "on_each_pair's_order": {"agree": 2, "disagree": 0, "too_close_to_tell": 1}, "mean_difference": 1.13, "mean_absolute_difference_as_percent_of_the_mean_size": 22.8, "mean_absolute_difference_in_changes_between_members_as_percent_of_their_mean_size": 63.3}, "HSE06 against r²SCAN+rVV10": {"on_each_member's_sign": {"agree": 3, "disagree": 0}, "on_each_pair's_order": {"agree": 3, "disagree": 0}, "mean_difference": 1.03, "mean_absolute_difference_as_percent_of_the_mean_size": 20.9, "mean_absolute_difference_in_changes_between_members_as_percent_of_their_mean_size": 58.9}}}, {"quantity": "the crystal's ionisation energy through the film's faces, as their mean, in eV", "methods_and_checks": [{"for": ["bare"], "about": "Single points, in VASP unless another code is named, on r²SCAN+rVV10 structures that the learned potential PET-MAD searched, at 0 K with static nuclei. One-shot HSE06 is HSE06's energy and levels on r²SCAN+rVV10's orbitals, without self-consistency. The crystals' ionisation energies in HSE06, one-shot or self-consistent, against 9 from photoemission on oxides and GaN: 7% off on average (our mark is 10%), and 3 are too large in size; the changes between them are 71% off (mark 50%), and 24 of 27 go the right way. This missed our marks. A search with twice the effort, from another seed, found a lower form, by over 0.02 J/m², in 0 of 40 bare films that keep their phase. The largest gain was 0.00 J/m², or 0% of their mean surface energy. The records give the forms so found, but a film with no such start may have missed as much. One-shot gaps are wider than self-consistent ones by 10% in TiO2, 32% in CeO2, and within 5% of them in our other compounds that had both."}, {"for": ["4 × (H2O taken up) on each face"], "about": "Single points, in VASP unless another code is named, on r²SCAN+rVV10 structures that the learned potential PET-MAD searched, at 0 K with static nuclei. One-shot HSE06 is HSE06's energy and levels on r²SCAN+rVV10's orbitals, without self-consistency. The crystals' ionisation energies in HSE06, one-shot or self-consistent, against 9 from photoemission on oxides and GaN: 7% off on average (our mark is 10%), and 3 are too large in size; the changes between them are 71% off (mark 50%), and 24 of 27 go the right way. This missed our marks. A search with twice the effort, from another seed, found a lower form, by over 0.02 J/m², in 3 of 34 films with an ending or moved ions that keep their phase. The largest gain was 0.09 J/m², or 8% of their mean surface energy. The records give the forms so found, but a film with no such start may have missed as much. With hydrogen on the faces, the levels depend on which of several nearly tied arrangements is lowest. In 33 of our first 94 watered films with several forms, those within 0.1 eV of each other differed by over 0.5 eV in the vacuum's step, and by up to 1.9 eV, or 30% of an ionisation energy. One-shot gaps are wider than self-consistent ones by 10% in TiO2, 32% in CeO2, and within 5% of them in our other compounds that had both."}, {"for": ["4 × (O replaced by 2 F) on each face"], "about": "Single points, in VASP unless another code is named, on r²SCAN+rVV10 structures that the learned potential PET-MAD searched, at 0 K with static nuclei. One-shot HSE06 is HSE06's energy and levels on r²SCAN+rVV10's orbitals, without self-consistency. The crystals' ionisation energies in HSE06, one-shot or self-consistent, against 9 from photoemission on oxides and GaN: 7% off on average (our mark is 10%), and 3 are too large in size; the changes between them are 71% off (mark 50%), and 24 of 27 go the right way. This missed our marks. A search with twice the effort, from another seed, found a lower form, by over 0.02 J/m², in 3 of 34 films with an ending or moved ions that keep their phase. The largest gain was 0.09 J/m², or 8% of their mean surface energy. The records give the forms so found, but a film with no such start may have missed as much. One-shot gaps are wider than self-consistent ones by 10% in TiO2, 32% in CeO2, and within 5% of them in our other compounds that had both."}], "members": [{"member": "bare", "r²SCAN+rVV10": 7.68, "one-shot HSE06": 8.39, "HSE06": 8.35}, {"member": "4 × (H2O taken up) on each face", "note": "A film that we count as having left this phase is 0.03 J/m² lower in r²SCAN+rVV10.", "r²SCAN+rVV10": 5.97, "one-shot HSE06": 6.67, "HSE06": 6.67}, {"member": "4 × (O replaced by 2 F) on each face", "note": "It has left its phase, as it was cut."}], "agreement": {"margin": 0.05, "all methods": {"on_each_member's_sign": {"agree": 2, "disagree": 0}, "on_each_pair's_order": {"agree": 1, "disagree": 0}}, "one-shot HSE06 against r²SCAN+rVV10": {"on_each_member's_sign": {"agree": 2, "disagree": 0}, "on_each_pair's_order": {"agree": 1, "disagree": 0}, "mean_difference": 0.705, "mean_absolute_difference_as_percent_of_the_mean_size": 10.3, "mean_absolute_difference_in_changes_between_members_as_percent_of_their_mean_size": 0.6}, "HSE06 against r²SCAN+rVV10": {"on_each_member's_sign": {"agree": 2, "disagree": 0}, "on_each_pair's_order": {"agree": 1, "disagree": 0}, "mean_difference": 0.685, "mean_absolute_difference_as_percent_of_the_mean_size": 10.0, "mean_absolute_difference_in_changes_between_members_as_percent_of_their_mean_size": 1.8}}}, {"quantity": "the mean surface stress, in N/m", "methods_and_checks": [{"for": ["bare"], "about": "Single points, in VASP unless another code is named, on r²SCAN+rVV10 structures that the learned potential PET-MAD searched, at 0 K with static nuclei. One-shot HSE06 is HSE06's energy and levels on r²SCAN+rVV10's orbitals, without self-consistency. It hasn't been checked against measurements. A search with twice the effort, from another seed, found a lower form, by over 0.02 J/m², in 0 of 40 bare films that keep their phase. The largest gain was 0.00 J/m², or 0% of their mean surface energy. The records give the forms so found, but a film with no such start may have missed as much."}, {"for": ["4 × (H2O taken up) on each face", "4 × (O replaced by 2 F) on each face"], "about": "Single points, in VASP unless another code is named, on r²SCAN+rVV10 structures that the learned potential PET-MAD searched, at 0 K with static nuclei. One-shot HSE06 is HSE06's energy and levels on r²SCAN+rVV10's orbitals, without self-consistency. It hasn't been checked against measurements. A search with twice the effort, from another seed, found a lower form, by over 0.02 J/m², in 3 of 34 films with an ending or moved ions that keep their phase. The largest gain was 0.09 J/m², or 8% of their mean surface energy. The records give the forms so found, but a film with no such start may have missed as much."}], "members": [{"member": "bare", "r²SCAN+rVV10": 5.56}, {"member": "4 × (H2O taken up) on each face", "note": "A film that we count as having left this phase is 0.03 J/m² lower in r²SCAN+rVV10.", "r²SCAN+rVV10": 0.2}, {"member": "4 × (O replaced by 2 F) on each face", "note": "It has left its phase, as it was cut."}]}]}